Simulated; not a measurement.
{"formula": "Mg2Si2AsP3", "space_group": "C2", "property": "infrared spectrum", "method": {"name": "r²SCAN, from the harmonic vibrations at Γ and the Born charges", "program": "dft", "known_error": "In our tests of r²SCAN on 200 measured infrared and Raman lines of 41 crystals, half of the frequencies were within 1.6% and nine in ten within 7%, soft ones worst, but no intensity was compared with a measurement."}, "notes": ["By symmetry, the optical modes are 10A + 11B, seen in both Raman and infrared spectra.", "The lines are at their harmonic, transverse frequencies. Stability away from Γ wasn't calculated. Only some are described one by one, mostly the strongest. Intensities are areas, averaged over directions and for a mole of the formula as it's written. A relative one has the largest as 100. Brackets give the direction of the field that is absorbed. Only the main shares of the kinetic energy are given. A line with no motion named may still stretch bonds.", "The remaining notes are on the crystal's structure and ground state.", "The gap in r²SCAN is typically 20 to 30% too narrow, by our tests."], "caution": "Some of these results are doubtful; see the notes after them.", "values": {"infrared_active_lines": 21, "strongest_line_cm-1": 472, "its_intensity_km_per_mol": 788, "total_intensity_km_per_mol": 3567, "highest_polar_longitudinal_frequency_cm-1": 508, "lines": [{"frequency_cm-1": 114, "symmetry": "B (⊥ b)", "relative_intensity": 0, "raman_active": true, "kinetic_energy": "As 37%, P 30%, Mg 25%"}, {"frequency_cm-1": 303, "symmetry": "B (⊥ b)", "relative_intensity": 21, "raman_active": true, "kinetic_energy": "P 46%, Mg 42%"}, {"frequency_cm-1": 311, "symmetry": "B (⊥ b)", "relative_intensity": 33, "raman_active": true, "kinetic_energy": "Mg 53%, P 24%, Si 16%"}, {"frequency_cm-1": 314, "symmetry": "A (∥ b)", "relative_intensity": 21, "raman_active": true, "kinetic_energy": "Mg 41%, P 41%, Si 18%"}, {"frequency_cm-1": 329, "symmetry": "A (∥ b)", "relative_intensity": 17, "raman_active": true, "kinetic_energy": "Mg 58%, P 41%"}, {"frequency_cm-1": 342, "symmetry": "B (⊥ b)", "relative_intensity": 52, "raman_active": true, "kinetic_energy": "P 53%, Mg 41%"}, {"frequency_cm-1": 425, "symmetry": "B (⊥ b)", "relative_intensity": 38, "raman_active": true, "kinetic_energy": "P 48%, Si 46%", "motion": "stretches Si–P and Si–As"}, {"frequency_cm-1": 456, "symmetry": "B (⊥ b)", "relative_intensity": 43, "raman_active": true, "kinetic_energy": "Si 57%, P 41%", "motion": "stretches Si–P"}, {"frequency_cm-1": 472, "symmetry": "A (∥ b)", "relative_intensity": 100, "raman_active": true, "kinetic_energy": "Si 53%, P 46%", "motion": "stretches Si–P"}, {"frequency_cm-1": 475, "symmetry": "B (⊥ b)", "relative_intensity": 99, "raman_active": true, "kinetic_energy": "Si 51%, P 48%", "motion": "stretches Si–P"}], "all_absorbing_lines_cm-1": [114, 119, 157, 168, 178, 202, 244, 268, 303, 311, 314, 326, 329, 342, 356, 413, 425, 449, 456, 472, 475], "their_relative_intensities": [0, 0, 0, 0, 0, 0, 5, 9, 21, 33, 21, 5, 17, 52, 1, 5, 38, 3, 43, 100, 99]}, "structure": {"cell": {"a": 11.772, "b": 5.751, "c": 5.789, "beta": 118.86}, "sites": [["Mg", "4c", 0.129, 0, 0.8723], ["Si", "4c", 0.127, 0.512, 0.3821], ["As", "2a", 0, 0.2939, 0], ["P", "2b", 0, 0.7171, 0.5], ["P", "4c", 0.2502, 0.2594, 0.7063]], "relaxed_in": "r²SCAN", "starting_structure": "a calculated one from the Open Quantum Materials Database"}, "ground_state": {"method": "r²SCAN", "program": "dft", "energy_above_hull_meV_per_atom": 3, "magnetic_order": "none"}, "notes_on_the_results": {"notes": ["The second strongest line, at 475 cm⁻¹, is 99% as strong as the strongest, so a small error could make them change places.", "The Born charges, as means over directions and each element's atoms, are 1.96 for Mg, 2.27 for Si, −1.89 for As and −2.19 for P."]}, "run_times": {"this_property": ["r²SCAN DFPT Γ-point phonons, permittivity and Born charges with their ground state (8 atoms, 96 k-points, 512-point k-mesh for the field's response in a reduced basis): 3.5 min on 16 vCPUs (AMD EPYC)."]}}